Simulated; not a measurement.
{"formula": "CaNi2Al3", "space_group": "Cmcm", "property": "plasma frequency and Fermi velocity", "method": {"name": "r²SCAN", "program": "The DFT code and BoltzTraP2 26.3.1", "known_error": "In our tests on 28 metals, its plasma frequencies missed the measured ones by 13% in the median and were mostly too high, most of all in the magnets Fe and FeSn, at 1.7 and 2.6 times the measured."}, "notes": ["BoltzTraP2 interpolated the bands from 1136 irreducible k-points. The sums over the Fermi surface are at 300 K, without spin–orbit coupling. The plasma frequency is Drude's, unscreened. All electrons are taken to have one mean free path λ, which isn't calculated. Correlations that make electrons heavier are left out."], "values": {"plasma_frequency_eV": 3.92, "rms_fermi_velocity_1e5_m_per_s": 4.82, "resistivity_times_mean_free_path_1e-16_ohm_m2": 16.9, "lowest_plasma_frequency_eV": 3.61, "highest_plasma_frequency_eV": 4.15, "resistivity_times_mean_free_path_along_best_axis_1e-16_ohm_m2": 15.8, "resistivity_times_mean_free_path_along_worst_axis_1e-16_ohm_m2": 17.8}, "structure": {"cell": {"a": 9.966, "b": 7.777, "c": 5.102}, "sites": [["Ca", "4c", 0, 0.1537, 0.25], ["Ni", "8e", 0.2973, 0, 0], ["Al", "4c", 0, 0.5545, 0.25], ["Al", "8g", 0.1978, 0.7761, 0.25]], "relaxed_in": "r²SCAN", "starting_structure": "a calculated one from the Alexandria database"}, "ground_state": {"method": "r²SCAN", "program": "dft", "energy_above_hull_meV_per_atom": 18, "magnetic_order": "none"}, "notes_on_the_results": {"notes": ["The plasma frequency is 4.15 eV along b, 3.99 along a and 3.61 along c, with a root mean square of 3.92. On their own k-mesh, these sums have 0.42 states per eV and atom at the Fermi level.", "The resistivity times λ is 15.8 × 10⁻¹⁶ Ω m² along b, 17.2 along a and 17.8 along c, with a harmonic mean of 16.9."]}, "run_times": {"this_property": ["r²SCAN single point with band energies, 7 runs (12 atoms, 240 k-points): from 8 s (bands at 75 k-points) to 27 s (bands at 1,136 k-points) on 16 vCPUs (AMD EPYC), summing to 2.0 min.", "BoltzTraP2, band interpolation and Boltzmann transport, 4 runs (12 atoms, 6 bands): from 4 s (200 irreducible k-points) to 9 s (1,136 irreducible k-points) on 4 vCPUs (AMD EPYC), summing to 23 s.", "Together these used 33 vCPU-minutes."]}}